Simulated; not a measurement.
{"formula": "Li2CaCdSb2", "space_group": "Pmc2_1", "property": "relaxed structure and formation energy", "method": {"name": "r²SCAN", "program": "dft", "known_error": "On compounds other than oxides and halides in our tests, it missed measured formation enthalpies by 0.06 eV per atom and volumes by 1.6% on average. Its competing phases and elements may have used any of our builds. Put on one zero, their energies agreed within 0.13 meV per atom in nine of ten, but about one magnetic run in fifty ended in another state."}, "notes": ["A learned potential took the relaxation's first steps, and DFT finished it. No distortion of lower symmetry was looked for, except any that an order of spins or orbitals brings, so the crystal may be unstable against one.", "The values with spin–orbit coupling rest on a further run, with no atom moved. All the others leave it out.", "The hull is built from a list of measured and predicted phases of these elements, in the same method. Most of those were relaxed by a learned potential and then loosely by DFT, which in a few left the potential's cell as it was.", "A label such as Li1 counts that element's sites, in the structure's order.", "The formation energy is relative to bcc Li, fcc Ca, hcp Cd and rhombohedral Sb.", "Our list of phases has no other structure of this formula, so none was compared.", "With spin–orbit coupling a gap in r²SCAN is usually too narrow, so it needn't be nearer the real one than the gap without."], "caution": "Some of these results are doubtful; see the notes after them.", "structure": {"cell": {"a": 4.541, "b": 8.485, "c": 7.688}, "sites": [["Li", "2a", 0, 0.1781, 0], ["Li", "2b", 0.5, 0.0757, 0.3239], ["Ca", "2a", 0, 0.4308, 0.3947], ["Cd", "2b", 0.5, 0.3026, 0.7316], ["Sb", "2a", 0, 0.1276, 0.626], ["Sb", "2b", 0.5, 0.3648, 0.1099]], "relaxed_in": "r²SCAN", "before_relaxation": {"source": "a calculated one, made by putting other elements into a structure from the Materials Project or the Crystallography Open Database and relaxing it with the learned potential PET-OMat", "space_group": "Pmc2_1", "cell": {"a": 4.562, "b": 8.542, "c": 7.675}, "sites": [["Li", "2a", 0, 0.1819, 0], ["Li", "2b", 0.5, 0.0785, 0.3275], ["Ca", "2a", 0, 0.4275, 0.3977], ["Cd", "2b", 0.5, 0.2995, 0.7328], ["Sb", "2a", 0, 0.1215, 0.6246], ["Sb", "2b", 0.5, 0.3654, 0.1133]]}}, "values": {"formation_energy_eV_per_atom": -0.774, "energy_above_hull_meV_per_atom": 23, "cohesive_energy_eV_per_atom": 2.67, "band_gap_eV": 0.78, "gap_is_direct": false, "least_direct_gap_eV": 0.99, "density_g_per_cm3": 4.6, "volume_Å3_per_atom": 24.69, "magnetic_order": "none", "formation_energy_with_spin_orbit_eV_per_atom": -0.773, "band_gap_with_spin_orbit_eV": 0.57, "least_direct_gap_with_spin_orbit_eV": 0.8, "dimensions_of_bonding": 3, "is_polar": true, "nearest_neighbours_Å": {"Li–Sb": 2.77, "Cd–Sb": 2.83, "Ca–Sb": 3.13}, "neighbours": {"Li1": "4 Sb (1 at 2.77, 2 at 2.89 and 1 at 2.91 Å), 2 Cd at 3.24 Å, 4 Li (2 at 3.41 and 2 at 3.48 Å) and 2 Ca at 3.42 and 3.72 Å", "Li2": "5 Sb (1 at 2.95, 2 at 3.23 and 2 at 3.28 Å), 2 Cd at 3.29 and 3.68 Å, 4 Li (2 at 3.41 and 2 at 3.48 Å) and 2 Ca at 3.81 Å", "Ca": "5 Sb (1 at 3.13, 2 at 3.20 and 2 at 3.30 Å), 4 Li (1 at 3.42, 1 at 3.72 and 2 at 3.81 Å) and 4 Cd (2 at 3.44 and 2 at 3.61 Å)", "Cd": "4 Sb (2 at 2.83, 1 at 2.96 and 1 at 2.97 Å), 3 Li (2 at 3.24 and 1 at 3.29 Å) and 4 Ca (2 at 3.44 and 2 at 3.61 Å)", "Sb1": "6 Li at 2.77 to 3.28 Å, 2 Cd at 2.83 Å and 1 Ca at 3.13 Å", "Sb2": "3 Li (2 at 2.89 and 1 at 2.95 Å), 2 Cd at 2.96 and 2.97 Å and 4 Ca (2 at 3.20 and 2 at 3.30 Å)"}, "lowest_mixture_of_other_formulas": [{"formula": "LiCaSb", "space_group": "Pnma", "share_of_atoms": 0.5, "formation_energy_eV_per_atom": -1.113, "structure_is_from": "the Materials Project"}, {"formula": "LiCdSb", "space_group": "F-43m", "share_of_atoms": 0.5, "formation_energy_eV_per_atom": -0.481, "structure_is_from": "OQMD"}], "energy_above_that_mixture_meV_per_atom": 23}, "notes_on_the_results": {"notes": ["No moments survive from a start with parallel spins.", "The band gap is indirect, from a point near k = (0, 0.2, 0) to a point near k = (0.5, 0.42, 0). The least direct gap lies at Γ. Here k is in the reciprocal axes of the conventional cell.", "Without spin–orbit coupling, a narrow gap in r²SCAN of a compound of Sb, Te, Hg or Tl can be too wide as well as too narrow."]}, "run_times": {"relaxation_and_ground_state": ["The learned potential PET-MAD, first guess at the structure, which DFT may not use (12 atoms): 10 s on 4 vCPUs (AMD EPYC).", "r²SCAN single point, 4 runs (12 atoms): from 23 s (54 k-points) to 61 s (192 k-points) on 4 vCPUs (Intel Xeon), summing to 2.8 min.", "r²SCAN relaxation (12 atoms, 60 k-points, 5 steps): 51 s on 4 vCPUs (Intel Xeon).", "r²SCAN single point with band energies (12 atoms, 90 k-points, bands at 113 k-points): 22 s on 16 vCPUs (Intel Xeon).", "r²SCAN single point with band energies, 2 runs (12 atoms, 90 k-points): 37 s (bands at 7 k-points) and 49 s (bands at 22 k-points) on 4 vCPUs (Intel Xeon).", "r²SCAN+SOC single point with band energies, 2 runs (12 atoms, 54 k-points): 25 s (with a search for the band edges over many further k-points) and 30 s (bands at 14 k-points) on 16 vCPUs (Intel Xeon).", "Together these used 42 vCPU-minutes."]}}